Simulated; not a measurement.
{"formula": "ThCl4", "space_group": "I4_1/a", "property": "relaxed structure and formation energy", "method": {"name": "r²SCAN+rVV10", "program": "our DFT code", "known_error": "On compounds with a large volume per atom in our tests, it missed measured formation enthalpies by 0.06 eV per atom and volumes by 1.7% on average. Its competing phases and elements may have used any of our builds. Put on one zero, their energies agreed within 0.13 meV per atom in nine of ten, but about one magnetic run in fifty ended in another state."}, "notes": ["A learned potential took the relaxation's first steps, and DFT finished it. No distortion of lower symmetry was looked for, except any that an order of spins or orbitals brings, so the crystal may be unstable against one.", "The values with spin–orbit coupling rest on a further run, with no atom moved. All the others leave it out. In our tests on ThN and ThTe, the coupling raised the formation energy by 0.01 eV per atom in our DFT code, but by 0.06 and 0.03 in VASP.", "The hull is built from a list of measured and predicted phases of these elements, in the same method. Most of those were relaxed by a learned potential and then loosely by DFT, which in a few left the potential's cell as it was.", "In our tests the cohesive energies of Th to Cm missed by up to 1 eV per atom.", "The formation energy is relative to fcc Th and Cl₂ molecules.", "Thorium has no stable isotope, so this crystal is radioactive.", "The gap of a halide in r²SCAN+rVV10 is typically 25 to 35% too narrow, by our tests."], "structure": {"origin_choice": 2, "cell": {"a": 6.379, "c": 12.963}, "sites": [["Th", "4a", 0, 0.25, 0.125], ["Cl", "16f", 0.1624, 0.0266, 0.2981]], "relaxed_in": "r²SCAN+rVV10", "before_relaxation": {"source": "a calculated one from the Materials Project", "space_group": "I4_1/a", "origin_choice": 2, "cell": {"a": 6.478, "c": 12.981}, "sites": [["Th", "4a", 0, 0.25, 0.125], ["Cl", "16f", 0.1644, 0.0323, 0.2987]]}}, "values": {"formation_energy_eV_per_atom": -2.589, "energy_above_hull_meV_per_atom": 0, "cohesive_energy_eV_per_atom": 4.91, "band_gap_eV": 4.18, "gap_is_direct": false, "least_direct_gap_eV": 4.24, "density_g_per_cm3": 4.71, "volume_Å3_per_atom": 26.38, "magnetic_order": "none", "formation_energy_with_spin_orbit_eV_per_atom": -2.588, "band_gap_with_spin_orbit_eV": 4.09, "least_direct_gap_with_spin_orbit_eV": 4.11, "dimensions_of_bonding": 3, "is_polar": false, "nearest_neighbours_Å": {"Th–Cl": 2.77}, "neighbours": {"Th": "8 Cl (4 at 2.77 and 4 at 2.85 Å) [ThCl₈ triangular dodecahedron]", "Cl": "2 Th at 2.77 and 2.85 Å (108° apart)"}, "lowest_mixture_of_other_formulas": [{"formula": "ThCl5", "space_group": "P2_1/c", "share_of_atoms": 0.6, "formation_energy_eV_per_atom": -2.126, "structure_is_by_analogy": true}, {"formula": "ThCl3", "space_group": "P6_3/m", "share_of_atoms": 0.4, "formation_energy_eV_per_atom": -2.376, "structure_is_by_analogy": true}], "energy_above_that_mixture_meV_per_atom": -363}, "measured": ["Measured on ThCl4 (I41/amd): cohesive energy 4.75 eV per atom (heats of formation).", "Measured: density 4.64 g/cm³ (tetragonal).", "Measured: formation enthalpy -1186.8 kJ/mol (tetragonal, 298 K).", "Measured: formation enthalpy -2.4601 eV/atom (tetragonal, 298 K).", "Measured on ThCl4 (I41/amd): volume 26.98 Å³/atom (diffraction).", "Measured on ThCl4 (I41/amd): volume 26.88 Å³/atom (diffraction)."], "notes_on_the_results": {"notes": ["Through its 8 Cl, Th shares edges with 4 Th.", "Another structure of this formula, a measured one (COD 2107082) in space group I4_1/amd, lies 14 meV per atom above the crystal.", "The relaxed crystal is itself among the listed phases, one from the Materials Project, and the Materials Project or the COD lists a sample in its space group.", "No moments survive from a start with parallel spins.", "The band gap is indirect, from Γ to a point near k = (0.2, 0.47, 0). The least direct gap lies at Γ. Here k is in the reciprocal axes of the conventional cell."]}, "run_times": {"relaxation_and_ground_state": ["Our DFT code, r²SCAN+rVV10 single point, 3 runs (10 atoms): from 8 s (3×3×3 k-mesh) to 11 s (32 k-points, spin-polarised) on 4 vCPUs (AMD EPYC), summing to 29 s.", "Our DFT code, r²SCAN+rVV10 relaxation (10 atoms, 32 k-points, 6 steps): 16 s on 4 vCPUs (AMD EPYC).", "Our DFT code, r²SCAN+rVV10 single point with band energies, 2 runs (10 atoms, 32 k-points): 9 s (bands at 13 k-points) and 12 s (bands at 50 k-points) on 4 vCPUs (AMD EPYC).", "Our DFT code, r²SCAN+rVV10+SOC single point with band energies (10 atoms, 3×3×3 k-mesh, bands at 9 k-points): 10 s on 16 vCPUs (AMD EPYC).", "Together these used 7.1 vCPU-minutes."]}}